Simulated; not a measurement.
{"series": "Core levels of the products of the adsorption of Hf(NEtMe)4 on amorphous SiO₂", "what_changes": "how the surface is ended", "about": "These values are gathered from the members' own records, and the series may have further members that aren't given here. A pair of members is compared in the methods that have both. The methods disagree on it if two put it in opposite orders, each by more than any stated margin, and it's otherwise too close to tell if one is within that margin. Signs are counted likewise. A percentage is null where the mean size is within the margin. Agreement between methods doesn't show that they're right.", "quantities": [{"quantity": "Hf 4f7/2 binding energy from the clean face's vacuum level, in eV", "methods_and_checks": ["Plane-wave PAW DFT in VASP 6.6.1, as the difference of total energies with and without a core hole, corrected on a surface for the hole's periodic images. Each functional takes the same structure, which r²SCAN+rVV10 in our DFT code relaxed, mostly from a learned potential's proposal. Each element's binding energies are tied to one measured line, so the functionals' agreement on their size shows little, and it's their changes between members that test them. The runs have a frozen core, and on our test molecules r²SCAN's 2p shifts of Al, Si, P and S were on average 6 to 7% larger than all-electron PySCF's, by up to 0.6 eV, and some metals' were off by as large a share or more. A small shift whose initial- and final-state parts nearly cancel can be off by a larger one. A member with unlike atoms of an element gives the sort that its note names. Unless the quantity names an element, that atom can be of another element from one member to the next, as the one that binds comes first. Outside metals each face has its own zero, its vacuum level, so a change of binding energy between faces includes that of their potentials, and spectra wouldn't show it as it stands. Members can differ in their site and coverage, and their own records have the known errors."], "members": [{"member": "amorphous SiO₂ with 4.1 OH per nm²", "note": "4f7/2 of Hf in C12H33HfN4, bonded to 4 N, and to 2 O of the surface; its sort is unchecked against measurements", "r²SCAN": 20.27, "HSE06": 20.27, "PBEsol": 19.92}, {"member": "dried amorphous SiO₂, with strained, exposed Si and 1.4 free OH per nm²", "note": "4f7/2 of Hf in C6H16HfN2, bonded to 2 N, and to 3 O of the surface; its sort is unchecked against measurements", "r²SCAN": 21.35, "HSE06": 21.36, "PBEsol": 21.04}], "agreement": {"margin": 0.1, "all methods": {"on_each_member's_sign": {"agree": 2, "disagree": 0}, "on_each_pair's_order": {"agree": 1, "disagree": 0}}, "HSE06 against r²SCAN": {"on_each_member's_sign": {"agree": 2, "disagree": 0}, "on_each_pair's_order": {"agree": 1, "disagree": 0}, "mean_difference": 0.005, "mean_absolute_difference_as_percent_of_the_mean_size": 0.0, "mean_absolute_difference_in_changes_between_members_as_percent_of_their_mean_size": 0.9}, "PBEsol against r²SCAN": {"on_each_member's_sign": {"agree": 2, "disagree": 0}, "on_each_pair's_order": {"agree": 1, "disagree": 0}, "mean_difference": -0.33, "mean_absolute_difference_as_percent_of_the_mean_size": 1.6, "mean_absolute_difference_in_changes_between_members_as_percent_of_their_mean_size": 3.7}}}, {"quantity": "shift from free Hf(NEtMe)4's Hf bonded to 4 N, in eV", "methods_and_checks": ["Plane-wave PAW DFT in VASP 6.6.1, as the difference of total energies with and without a core hole, corrected on a surface for the hole's periodic images. Each functional takes the same structure, which r²SCAN+rVV10 in our DFT code relaxed, mostly from a learned potential's proposal. Each element's binding energies are tied to one measured line, so the functionals' agreement on their size shows little, and it's their changes between members that test them. The runs have a frozen core, and on our test molecules r²SCAN's 2p shifts of Al, Si, P and S were on average 6 to 7% larger than all-electron PySCF's, by up to 0.6 eV, and some metals' were off by as large a share or more. A small shift whose initial- and final-state parts nearly cancel can be off by a larger one. A member with unlike atoms of an element gives the sort that its note names. Unless the quantity names an element, that atom can be of another element from one member to the next, as the one that binds comes first. Outside metals each face has its own zero, its vacuum level, so a change of binding energy between faces includes that of their potentials, and spectra wouldn't show it as it stands. Members can differ in their site and coverage, and their own records have the known errors."], "members": [{"member": "amorphous SiO₂ with 4.1 OH per nm²", "note": "4f7/2 of Hf in C12H33HfN4, bonded to 4 N, and to 2 O of the surface; counted from free Hf(NEtMe)4's Hf bonded to 4 N; its sort is unchecked against measurements", "r²SCAN": 0.13, "HSE06": 0.14, "PBEsol": 0.06}, {"member": "dried amorphous SiO₂, with strained, exposed Si and 1.4 free OH per nm²", "note": "4f7/2 of Hf in C6H16HfN2, bonded to 2 N, and to 3 O of the surface; counted from free Hf(NEtMe)4's Hf bonded to 4 N; its sort is unchecked against measurements", "r²SCAN": 1.22, "HSE06": 1.24, "PBEsol": 1.18}], "agreement": {"margin": 0.1, "all methods": {"on_each_member's_sign": {"agree": 1, "disagree": 0, "too_close_to_tell": 1}, "on_each_pair's_order": {"agree": 1, "disagree": 0}}, "HSE06 against r²SCAN": {"on_each_member's_sign": {"agree": 2, "disagree": 0}, "on_each_pair's_order": {"agree": 1, "disagree": 0}, "mean_difference": 0.015, "mean_absolute_difference_as_percent_of_the_mean_size": 2.2, "mean_absolute_difference_in_changes_between_members_as_percent_of_their_mean_size": 0.9}, "PBEsol against r²SCAN": {"on_each_member's_sign": {"agree": 1, "disagree": 0, "too_close_to_tell": 1}, "on_each_pair's_order": {"agree": 1, "disagree": 0}, "mean_difference": -0.055, "mean_absolute_difference_as_percent_of_the_mean_size": 8.1, "mean_absolute_difference_in_changes_between_members_as_percent_of_their_mean_size": 2.8}}}, {"quantity": "N 1s binding energy from the clean face's vacuum level, in eV", "methods_and_checks": ["Plane-wave PAW DFT in VASP 6.6.1, as the difference of total energies with and without a core hole, corrected on a surface for the hole's periodic images. Each functional takes the same structure, which r²SCAN+rVV10 in our DFT code relaxed, mostly from a learned potential's proposal. Each element's binding energies are tied to one measured line, so the functionals' agreement on their size shows little, and it's their changes between members that test them. The runs have a frozen core, and on our test molecules r²SCAN's 2p shifts of Al, Si, P and S were on average 6 to 7% larger than all-electron PySCF's, by up to 0.6 eV, and some metals' were off by as large a share or more. A small shift whose initial- and final-state parts nearly cancel can be off by a larger one. A member with unlike atoms of an element gives the sort that its note names. Unless the quantity names an element, that atom can be of another element from one member to the next, as the one that binds comes first. Outside metals each face has its own zero, its vacuum level, so a change of binding energy between faces includes that of their potentials, and spectra wouldn't show it as it stands. Members can differ in their site and coverage, and their own records have the known errors."], "members": [{"member": "amorphous SiO₂ with 4.1 OH per nm²", "note": "1s of N in C12H33HfN4, bonded to H, 2 C and Hf; its sort is unchecked against measurements", "r²SCAN": 404.7, "HSE06": 404.76, "PBEsol": 404.71}, {"member": "dried amorphous SiO₂, with strained, exposed Si and 1.4 free OH per nm²", "note": "1s of N in C3H8N, bonded to 2 C, and to Si of the surface; the mean of 1 at 403.77 and 1 at 404.10 in r²SCAN; its sort is unchecked against measurements", "r²SCAN": 403.94, "HSE06": 403.98, "PBEsol": 404.08}], "agreement": {"margin": 0.1, "all methods": {"on_each_member's_sign": {"agree": 2, "disagree": 0}, "on_each_pair's_order": {"agree": 1, "disagree": 0}}, "HSE06 against r²SCAN": {"on_each_member's_sign": {"agree": 2, "disagree": 0}, "on_each_pair's_order": {"agree": 1, "disagree": 0}, "mean_difference": 0.05, "mean_absolute_difference_as_percent_of_the_mean_size": 0.0, "mean_absolute_difference_in_changes_between_members_as_percent_of_their_mean_size": 2.6}, "PBEsol against r²SCAN": {"on_each_member's_sign": {"agree": 2, "disagree": 0}, "on_each_pair's_order": {"agree": 1, "disagree": 0}, "mean_difference": 0.075, "mean_absolute_difference_as_percent_of_the_mean_size": 0.0, "mean_absolute_difference_in_changes_between_members_as_percent_of_their_mean_size": 17.1}}}, {"quantity": "shift from free Hf(NEtMe)4's N bonded to 2 C and Hf, in eV", "methods_and_checks": ["Plane-wave PAW DFT in VASP 6.6.1, as the difference of total energies with and without a core hole, corrected on a surface for the hole's periodic images. Each functional takes the same structure, which r²SCAN+rVV10 in our DFT code relaxed, mostly from a learned potential's proposal. Each element's binding energies are tied to one measured line, so the functionals' agreement on their size shows little, and it's their changes between members that test them. The runs have a frozen core, and on our test molecules r²SCAN's 2p shifts of Al, Si, P and S were on average 6 to 7% larger than all-electron PySCF's, by up to 0.6 eV, and some metals' were off by as large a share or more. A small shift whose initial- and final-state parts nearly cancel can be off by a larger one. A member with unlike atoms of an element gives the sort that its note names. Unless the quantity names an element, that atom can be of another element from one member to the next, as the one that binds comes first. Outside metals each face has its own zero, its vacuum level, so a change of binding energy between faces includes that of their potentials, and spectra wouldn't show it as it stands. Members can differ in their site and coverage, and their own records have the known errors."], "members": [{"member": "amorphous SiO₂ with 4.1 OH per nm²", "note": "1s of N in C12H33HfN4, bonded to H, 2 C and Hf; counted from free Hf(NEtMe)4's N bonded to 2 C and Hf; its sort is unchecked against measurements", "r²SCAN": 1.95, "HSE06": 1.94, "PBEsol": 1.77}, {"member": "dried amorphous SiO₂, with strained, exposed Si and 1.4 free OH per nm²", "note": "1s of N in C3H8N, bonded to 2 C, and to Si of the surface; the mean of 1 at 1.02 and 1 at 1.35 in r²SCAN; counted from free Hf(NEtMe)4's N bonded to 2 C and Hf; its sort is unchecked against measurements", "r²SCAN": 1.19, "HSE06": 1.17, "PBEsol": 1.15}], "agreement": {"margin": 0.1, "all methods": {"on_each_member's_sign": {"agree": 2, "disagree": 0}, "on_each_pair's_order": {"agree": 1, "disagree": 0}}, "HSE06 against r²SCAN": {"on_each_member's_sign": {"agree": 2, "disagree": 0}, "on_each_pair's_order": {"agree": 1, "disagree": 0}, "mean_difference": -0.015, "mean_absolute_difference_as_percent_of_the_mean_size": 1.0, "mean_absolute_difference_in_changes_between_members_as_percent_of_their_mean_size": 1.3}, "PBEsol against r²SCAN": {"on_each_member's_sign": {"agree": 2, "disagree": 0}, "on_each_pair's_order": {"agree": 1, "disagree": 0}, "mean_difference": -0.11, "mean_absolute_difference_as_percent_of_the_mean_size": 7.0, "mean_absolute_difference_in_changes_between_members_as_percent_of_their_mean_size": 18.4}}}, {"quantity": "C 1s binding energy from the clean face's vacuum level, in eV", "methods_and_checks": ["Plane-wave PAW DFT in VASP 6.6.1, as the difference of total energies with and without a core hole, corrected on a surface for the hole's periodic images. Each functional takes the same structure, which r²SCAN+rVV10 in our DFT code relaxed, mostly from a learned potential's proposal. Each element's binding energies are tied to one measured line, so the functionals' agreement on their size shows little, and it's their changes between members that test them. The runs have a frozen core, and on our test molecules r²SCAN's 2p shifts of Al, Si, P and S were on average 6 to 7% larger than all-electron PySCF's, by up to 0.6 eV, and some metals' were off by as large a share or more. A small shift whose initial- and final-state parts nearly cancel can be off by a larger one. A member with unlike atoms of an element gives the sort that its note names. Unless the quantity names an element, that atom can be of another element from one member to the next, as the one that binds comes first. Outside metals each face has its own zero, its vacuum level, so a change of binding energy between faces includes that of their potentials, and spectra wouldn't show it as it stands. Members can differ in their site and coverage, and their own records have the known errors."], "members": [{"member": "amorphous SiO₂ with 4.1 OH per nm²", "note": "1s of C in C12H33HfN4, bonded to 3 H and N; the mean of 3 at 290.02 and 1 at 290.65 in r²SCAN; its sort is unchecked against measurements", "r²SCAN": 290.18, "HSE06": 290.2, "PBEsol": 290.13}, {"member": "dried amorphous SiO₂, with strained, exposed Si and 1.4 free OH per nm²", "note": "1s of C in C3H8N, bonded to 3 H and N; its sort is unchecked against measurements", "r²SCAN": 290.9, "HSE06": 290.93, "PBEsol": 290.85}], "agreement": {"margin": 0.1, "all methods": {"on_each_member's_sign": {"agree": 2, "disagree": 0}, "on_each_pair's_order": {"agree": 1, "disagree": 0}}, "HSE06 against r²SCAN": {"on_each_member's_sign": {"agree": 2, "disagree": 0}, "on_each_pair's_order": {"agree": 1, "disagree": 0}, "mean_difference": 0.025, "mean_absolute_difference_as_percent_of_the_mean_size": 0.0, "mean_absolute_difference_in_changes_between_members_as_percent_of_their_mean_size": 1.4}, "PBEsol against r²SCAN": {"on_each_member's_sign": {"agree": 2, "disagree": 0}, "on_each_pair's_order": {"agree": 1, "disagree": 0}, "mean_difference": -0.05, "mean_absolute_difference_as_percent_of_the_mean_size": 0.0, "mean_absolute_difference_in_changes_between_members_as_percent_of_their_mean_size": 0.0}}}, {"quantity": "shift from free Hf(NEtMe)4's C bonded to 3 H and N, in eV", "methods_and_checks": ["Plane-wave PAW DFT in VASP 6.6.1, as the difference of total energies with and without a core hole, corrected on a surface for the hole's periodic images. Each functional takes the same structure, which r²SCAN+rVV10 in our DFT code relaxed, mostly from a learned potential's proposal. Each element's binding energies are tied to one measured line, so the functionals' agreement on their size shows little, and it's their changes between members that test them. The runs have a frozen core, and on our test molecules r²SCAN's 2p shifts of Al, Si, P and S were on average 6 to 7% larger than all-electron PySCF's, by up to 0.6 eV, and some metals' were off by as large a share or more. A small shift whose initial- and final-state parts nearly cancel can be off by a larger one. A member with unlike atoms of an element gives the sort that its note names. Unless the quantity names an element, that atom can be of another element from one member to the next, as the one that binds comes first. Outside metals each face has its own zero, its vacuum level, so a change of binding energy between faces includes that of their potentials, and spectra wouldn't show it as it stands. Members can differ in their site and coverage, and their own records have the known errors."], "members": [{"member": "amorphous SiO₂ with 4.1 OH per nm²", "note": "1s of C in C12H33HfN4, bonded to 3 H and N; the mean of 3 at -0.77 and 1 at -0.14 in r²SCAN; counted from free Hf(NEtMe)4's C bonded to 3 H and N (the mean of 4 such atoms, at 290.79 eV in r²SCAN, which lie from 290.73 to 290.92); its sort is unchecked against measurements", "r²SCAN": -0.61, "HSE06": -0.61, "PBEsol": -0.64}, {"member": "dried amorphous SiO₂, with strained, exposed Si and 1.4 free OH per nm²", "note": "1s of C in C3H8N, bonded to 3 H and N; counted from free Hf(NEtMe)4's C bonded to 3 H and N (the mean of 4 such atoms, at 290.79 eV in r²SCAN, which lie from 290.73 to 290.92); its sort is unchecked against measurements", "r²SCAN": 0.11, "HSE06": 0.12, "PBEsol": 0.09}], "agreement": {"margin": 0.1, "all methods": {"on_each_member's_sign": {"agree": 1, "disagree": 0, "too_close_to_tell": 1}, "on_each_pair's_order": {"agree": 1, "disagree": 0}}, "HSE06 against r²SCAN": {"on_each_member's_sign": {"agree": 2, "disagree": 0}, "on_each_pair's_order": {"agree": 1, "disagree": 0}, "mean_difference": 0.005, "mean_absolute_difference_as_percent_of_the_mean_size": 1.4, "mean_absolute_difference_in_changes_between_members_as_percent_of_their_mean_size": 1.4}, "PBEsol against r²SCAN": {"on_each_member's_sign": {"agree": 1, "disagree": 0, "too_close_to_tell": 1}, "on_each_pair's_order": {"agree": 1, "disagree": 0}, "mean_difference": -0.025, "mean_absolute_difference_as_percent_of_the_mean_size": 6.9, "mean_absolute_difference_in_changes_between_members_as_percent_of_their_mean_size": 1.4}}}, {"quantity": "shift from free Hf(NEtMe)4's C bonded to 2 H, N and C, in eV", "methods_and_checks": ["Plane-wave PAW DFT in VASP 6.6.1, as the difference of total energies with and without a core hole, corrected on a surface for the hole's periodic images. Each functional takes the same structure, which r²SCAN+rVV10 in our DFT code relaxed, mostly from a learned potential's proposal. Each element's binding energies are tied to one measured line, so the functionals' agreement on their size shows little, and it's their changes between members that test them. The runs have a frozen core, and on our test molecules r²SCAN's 2p shifts of Al, Si, P and S were on average 6 to 7% larger than all-electron PySCF's, by up to 0.6 eV, and some metals' were off by as large a share or more. A small shift whose initial- and final-state parts nearly cancel can be off by a larger one. A member with unlike atoms of an element gives the sort that its note names. Unless the quantity names an element, that atom can be of another element from one member to the next, as the one that binds comes first. Outside metals each face has its own zero, its vacuum level, so a change of binding energy between faces includes that of their potentials, and spectra wouldn't show it as it stands. Members can differ in their site and coverage, and their own records have the known errors."], "members": [{"member": "amorphous SiO₂ with 4.1 OH per nm²", "note": "1s of C in C12H33HfN4, bonded to 2 H, N and C; the mean of 3 at -0.62 and 1 at 0.04 in r²SCAN; counted from free Hf(NEtMe)4's C bonded to 2 H, N and C; its sort is unchecked against measurements", "r²SCAN": -0.46, "HSE06": -0.47, "PBEsol": -0.48}, {"member": "dried amorphous SiO₂, with strained, exposed Si and 1.4 free OH per nm²", "note": "1s of C in C3H8N, bonded to 2 H, N and C; counted from free Hf(NEtMe)4's C bonded to 2 H, N and C; its sort is unchecked against measurements", "r²SCAN": 0.29, "HSE06": 0.29, "PBEsol": 0.27}], "agreement": {"margin": 0.1, "all methods": {"on_each_member's_sign": {"agree": 2, "disagree": 0}, "on_each_pair's_order": {"agree": 1, "disagree": 0}}, "HSE06 against r²SCAN": {"on_each_member's_sign": {"agree": 2, "disagree": 0}, "on_each_pair's_order": {"agree": 1, "disagree": 0}, "mean_difference": -0.005, "mean_absolute_difference_as_percent_of_the_mean_size": 1.3, "mean_absolute_difference_in_changes_between_members_as_percent_of_their_mean_size": 1.3}, "PBEsol against r²SCAN": {"on_each_member's_sign": {"agree": 2, "disagree": 0}, "on_each_pair's_order": {"agree": 1, "disagree": 0}, "mean_difference": -0.02, "mean_absolute_difference_as_percent_of_the_mean_size": 5.3, "mean_absolute_difference_in_changes_between_members_as_percent_of_their_mean_size": 0.0}}}, {"quantity": "shift from free Hf(NEtMe)4's C bonded to 3 H and C, in eV", "methods_and_checks": ["Plane-wave PAW DFT in VASP 6.6.1, as the difference of total energies with and without a core hole, corrected on a surface for the hole's periodic images. Each functional takes the same structure, which r²SCAN+rVV10 in our DFT code relaxed, mostly from a learned potential's proposal. Each element's binding energies are tied to one measured line, so the functionals' agreement on their size shows little, and it's their changes between members that test them. The runs have a frozen core, and on our test molecules r²SCAN's 2p shifts of Al, Si, P and S were on average 6 to 7% larger than all-electron PySCF's, by up to 0.6 eV, and some metals' were off by as large a share or more. A small shift whose initial- and final-state parts nearly cancel can be off by a larger one. A member with unlike atoms of an element gives the sort that its note names. Unless the quantity names an element, that atom can be of another element from one member to the next, as the one that binds comes first. Outside metals each face has its own zero, its vacuum level, so a change of binding energy between faces includes that of their potentials, and spectra wouldn't show it as it stands. Members can differ in their site and coverage, and their own records have the known errors."], "members": [{"member": "amorphous SiO₂ with 4.1 OH per nm²", "note": "1s of C in C12H33HfN4, bonded to 3 H and C; the mean of 3 at -0.57 and 1 at 0.03 in r²SCAN; counted from free Hf(NEtMe)4's C bonded to 3 H and C; its sort is unchecked against measurements", "r²SCAN": -0.42, "HSE06": -0.42, "PBEsol": -0.42}, {"member": "dried amorphous SiO₂, with strained, exposed Si and 1.4 free OH per nm²", "note": "1s of C in C6H16HfN2, bonded to 3 H and C; counted from free Hf(NEtMe)4's C bonded to 3 H and C; its sort is unchecked against measurements", "r²SCAN": -0.08, "HSE06": -0.05, "PBEsol": -0.1}], "agreement": {"margin": 0.1, "all methods": {"on_each_member's_sign": {"agree": 1, "disagree": 0, "too_close_to_tell": 1}, "on_each_pair's_order": {"agree": 1, "disagree": 0}}, "HSE06 against r²SCAN": {"on_each_member's_sign": {"agree": 1, "disagree": 0, "too_close_to_tell": 1}, "on_each_pair's_order": {"agree": 1, "disagree": 0}, "mean_difference": 0.015, "mean_absolute_difference_as_percent_of_the_mean_size": 6.0, "mean_absolute_difference_in_changes_between_members_as_percent_of_their_mean_size": 8.8}, "PBEsol against r²SCAN": {"on_each_member's_sign": {"agree": 1, "disagree": 0, "too_close_to_tell": 1}, "on_each_pair's_order": {"agree": 1, "disagree": 0}, "mean_difference": -0.01, "mean_absolute_difference_as_percent_of_the_mean_size": 4.0, "mean_absolute_difference_in_changes_between_members_as_percent_of_their_mean_size": 5.9}}}, {"quantity": "shift from the substrate's own line, of a surface atom that the species has changed, in eV", "methods_and_checks": ["Plane-wave PAW DFT in VASP 6.6.1, as the difference of total energies with and without a core hole, corrected on a surface for the hole's periodic images. Each functional takes the same structure, which r²SCAN+rVV10 in our DFT code relaxed, mostly from a learned potential's proposal. Each element's binding energies are tied to one measured line, so the functionals' agreement on their size shows little, and it's their changes between members that test them. The runs have a frozen core, and on our test molecules r²SCAN's 2p shifts of Al, Si, P and S were on average 6 to 7% larger than all-electron PySCF's, by up to 0.6 eV, and some metals' were off by as large a share or more. A small shift whose initial- and final-state parts nearly cancel can be off by a larger one. A member with unlike atoms of an element gives the sort that its note names. Unless the quantity names an element, that atom can be of another element from one member to the next, as the one that binds comes first. Outside metals each face has its own zero, its vacuum level, so a change of binding energy between faces includes that of their potentials, and spectra wouldn't show it as it stands. Members can differ in their site and coverage, and their own records have the known errors."], "members": [{"member": "amorphous SiO₂ with 4.1 OH per nm²", "note": "1s of surface O bonded to Si, and to Hf of the species; its sort is unchecked against measurements", "r²SCAN": -1.87, "HSE06": -1.86, "PBEsol": -1.77}, {"member": "dried amorphous SiO₂, with strained, exposed Si and 1.4 free OH per nm²", "note": "2p3/2 of surface Si bonded to 3 O, and to N of the species; its sort is unchecked against measurements", "r²SCAN": -1.13, "HSE06": -1.12, "PBEsol": -1.07}], "agreement": {"margin": 0.1, "all methods": {"on_each_member's_sign": {"agree": 2, "disagree": 0}, "on_each_pair's_order": {"agree": 1, "disagree": 0}}, "HSE06 against r²SCAN": {"on_each_member's_sign": {"agree": 2, "disagree": 0}, "on_each_pair's_order": {"agree": 1, "disagree": 0}, "mean_difference": 0.01, "mean_absolute_difference_as_percent_of_the_mean_size": 0.7, "mean_absolute_difference_in_changes_between_members_as_percent_of_their_mean_size": 0.0}, "PBEsol against r²SCAN": {"on_each_member's_sign": {"agree": 2, "disagree": 0}, "on_each_pair's_order": {"agree": 1, "disagree": 0}, "mean_difference": 0.08, "mean_absolute_difference_as_percent_of_the_mean_size": 5.3, "mean_absolute_difference_in_changes_between_members_as_percent_of_their_mean_size": 5.4}}}]}